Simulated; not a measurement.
{"formula": "MgAlF5", "space_group": "C2/c", "property": "elastic stiffness", "method": {"name": "r²SCAN, from the stresses under strains of about 1% with the atoms relaxed, at 0 K", "program": "dft", "known_error": "In our tests of r²SCAN on semiconductors and insulators without moments, the bulk modulus was typically 6% from the measured one (167 crystals), and the shear modulus 4%, mostly too high (57)."}, "notes": ["The constants are the independent ones, in Voigt's notation, with x along a and y in the plane of a and b.", "The first three moduli are a polycrystal's, as Hill's means of Reuss's and Voigt's bounds, and they give the sound speeds and the Debye temperature. The hydrostatic bulk modulus is a single crystal's, in the limit of zero pressure. The minimum conductivity is Cahill's estimate of what vibrations alone would carry in the same solid fully disordered, at high temperature, and isn't the crystal's.", "An elastically stable crystal can still have unstable vibrations.", "The remaining notes are on the crystal's structure and ground state.", "The gap of a halide in r²SCAN is typically 25 to 35% too narrow, by our tests."], "caution": "Some of these results are doubtful; see the notes after them.", "structure": {"cell": {"a": 8.145, "b": 5.945, "c": 7.04, "beta": 115.81}, "sites": [["Mg", "4e", 0, 0.4695, 0.25], ["Al", "4a", 0, 0, 0], ["F", "4e", 0, 0.0863, 0.25], ["F", "8f", 0.0193, 0.296, 0.9636], ["F", "8f", 0.2399, 0.0325, 0.6273]], "relaxed_in": "r²SCAN", "starting_structure": "a calculated one from the Open Quantum Materials Database"}, "values": {"bulk_modulus_GPa": 95.8, "shear_modulus_GPa": 45.7, "young_modulus_GPa": 118, "poisson_ratio": 0.29, "elastically_stable": true, "elastic_constants_GPa": {"C11": 252, "C12": 27.1, "C13": 71.3, "C22": 158, "C23": 48.7, "C33": 179, "C44": 20.5, "C55": 84.4, "C66": 31.4, "C15": 64.2, "C25": -18.6, "C35": -13.8, "C46": 9.3}, "density_g_per_cm3": 3.17, "hydrostatic_bulk_modulus_GPa": 93.6, "bulk_modulus_bounds_GPa": [93.6, 98.1], "shear_modulus_bounds_GPa": [34.7, 56.7], "universal_anisotropy_index": 3.2, "bulk_over_shear_modulus": 2.1, "young_moduli_along_x_y_z_GPa": [162, 140, 138], "linear_compressibilities_along_x_y_z_per_TPa": [2.66, 4.83, 3.18], "longitudinal_sound_speed_km_per_s": 7.04, "transverse_sound_speed_km_per_s": 3.8, "mean_sound_speed_km_per_s": 4.24, "debye_temperature_K": 568, "minimum_lattice_thermal_conductivity_W_per_m_K": 1.7}, "ground_state": {"method": "r²SCAN", "program": "dft", "energy_above_hull_meV_per_atom": 38, "magnetic_order": "none"}, "notes_on_the_results": {"notes": ["The crystal is so anisotropic that its polycrystal's shear modulus, and what follows from that, is only a rough guide."]}, "run_times": {"this_property": ["r²SCAN relaxation in a fixed cell for the elastic constants, 9 runs (14 atoms, 128 k-points): from 7 s (3 steps) to 16 s (5 steps) on 16 vCPUs (AMD EPYC), summing to 1.7 min."]}}